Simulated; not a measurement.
{"formula": "BaYCuSi3", "space_group": "Fmmm", "property": "plasma frequency and Fermi velocity", "method": {"name": "r²SCAN", "program": "The DFT code and BoltzTraP2 26.3.1", "known_error": "In our tests on 28 metals, its plasma frequencies missed the measured ones by 13% in the median and were mostly too high, most of all in the magnets Fe and FeSn, at 1.7 and 2.6 times the measured."}, "notes": ["BoltzTraP2 interpolated the bands from 381 irreducible k-points. The sums over the Fermi surface are at 300 K, without spin–orbit coupling. The plasma frequency is Drude's, unscreened. All electrons are taken to have one mean free path λ, which isn't calculated. Correlations that make electrons heavier are left out."], "values": {"plasma_frequency_eV": 2.89, "rms_fermi_velocity_1e5_m_per_s": 3.88, "resistivity_times_mean_free_path_1e-16_ohm_m2": 25.0, "lowest_plasma_frequency_eV": 2.16, "highest_plasma_frequency_eV": 3.54, "resistivity_times_mean_free_path_along_best_axis_1e-16_ohm_m2": 17.0, "resistivity_times_mean_free_path_along_worst_axis_1e-16_ohm_m2": 40.7}, "structure": {"cell": {"a": 8.089, "b": 8.94, "c": 14.506}, "sites": [["Ba", "8f", 0.25, 0.25, 0.25], ["Y", "8h", 0, 0.237, 0], ["Cu", "8i", 0, 0, 0.337], ["Si", "8i", 0, 0, 0.1582], ["Si", "16n", 0.2418, 0, 0.4202]], "relaxed_in": "r²SCAN", "starting_structure": "a calculated one from the Open Quantum Materials Database"}, "ground_state": {"method": "r²SCAN", "program": "dft", "energy_above_hull_meV_per_atom": 108, "magnetic_order": "none"}, "notes_on_the_results": {"notes": ["The plasma frequency is 3.54 eV along a, 2.81 along c and 2.16 along b, with a root mean square of 2.89. On their own k-mesh, these sums have 0.47 states per eV and atom at the Fermi level.", "The resistivity times λ is 17.0 × 10⁻¹⁶ Ω m² along a, 27.2 along c and 40.7 along b, with a harmonic mean of 25.0."]}, "run_times": {"this_property": ["r²SCAN single point with band energies, 5 runs (12 atoms, 189 k-points): from 7 s (bands at 62 k-points) to 57 s (bands at 320 k-points) on 16 vCPUs, summing to 2.1 min.", "BoltzTraP2, band interpolation and Boltzmann transport, 3 runs (12 atoms, 4 bands): from 3 s (62 irreducible k-points) to 4 s (381 irreducible k-points) on 4 vCPUs (AMD EPYC), summing to 11 s.", "Together these used 35 vCPU-minutes."]}}